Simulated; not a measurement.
{"property": "adsorption energy", "adsorbate": "CF2", "adsorbate_name": "difluorocarbene", "adsorbate_formula": "CF2", "surface": "a free sheet of graphene", "series": ["Adsorption of CF2 on layered materials, changing the material"], "definition": "The energy of the slab with one adsorbate, less those of the relaxed clean slab and the free adsorbate, so that a negative one means binding. It has no zero-point, thermal or spin–orbit term.", "method": "Plane-wave PAW DFT, with a dipole correction and Gaussian smearing of 0.2 eV, extrapolated to none. r²SCAN+rVV10 relaxed the slabs at a cutoff of 570 eV with a shifted 3×3 mesh. rev-vdW-DF2 and RPBE-D3 are self-consistent single points on those structures, at 510 eV. D3 is the dftd3 library's, with zero damping for RPBE. The free adsorbate is in a box, at Γ with 0.01 eV of smearing. The DFT code's cutoffs are the middle of a smooth edge, and its single points have its search for lower electronic states. The slab's runs have no spin.", "slab": "The sheet has the bulk crystal's lattice, and one atom is held so that it can't drift. Its cell has 50 C, and one adsorbate on one side, which is 0.77 per nm².", "search": "The learned potential PET-MAD with D3 and another learned potential proposed poses from 208 starts and 24 further moves. DFT took a few steps in 10 trials, and went on to relax 5. The search was for the whole molecule, and didn't look for its reactions, whose products may lie much lower. Starts were put in contact, so a barrier may lie between the gas and a structure here.", "known_errors": "Against 9 measured energies of hydrocarbons, N₂ and CO on graphite or graphene, r²SCAN+rVV10 passed our check. It missed them by 0.01 eV on average (3% of their mean), and changes between like cases by 0.02 eV (7%). The other methods' errors in the energies were 6% in rev-vdW-DF2 and 6% in RPBE-D3. None of those adsorbates had F, so this case counts as unchecked. In 76 adsorptions of molecules on silicon and, less often, its oxide and nitride, mostly weak ones, the mean differences from our values corrected to CCSD(T) were 8% (0.05 eV) for r²SCAN+rVV10, 10% for rev-vdW-DF2, 12% for ωB97M-V, 15% for RPBE-D3 and 17% for HSE06-D3. In 70 random cases, two searches that were at least as thorough as this one differed by over 0.05 eV in five (by up to 1.2 eV, or about 50%), and in a sixth only one of them found a minimum with the molecule whole. So a lower structure is missed in a few per cent or more. In 25 cases, 1.3 to 2 times the area moved the energy by 0.02 eV on average (1%), and 0.19 at most. In 27 cases on nine crystalline faces, a slab half as thick again moved it by 0.01 eV on average (1%) and 0.08 at most, but on rutile TiO₂(110) the thickness moved it by up to 0.3 eV (12%).", "adsorption_energy_eV": {"r²SCAN+rVV10": -0.21, "rev-vdW-DF2": -0.18, "RPBE-D3": -0.13}, "agreement": "The 3 functionals agree on the sign. They span 0.08 eV, or 38% of r²SCAN+rVV10's value.", "in_r²SCAN+rVV10": {"geometry": {"about": "A bond here is a distance within 0.4 Å of the sum of two covalent radii, or 0.3 Å with H.", "binding": "No atom of it is within bonding distance of the surface, and it has no ordinary hydrogen bond.", "pair_that_comes_nearest_to_a_bond_ang": {"adsorbate C to surface C": 2.97}, "height_of_its_lowest_C_over_the_outermost_C_ang": 2.95, "its_most_changed_bonds_free_and_adsorbed_ang": {"C–F": [[1.305, 1.309], [1.305, 1.309]]}, "largest_move_in_the_slab_but_for_H_ang": {"C": 0.01}, "shortest_distance_to_its_periodic_images_ang": 10.21}, "parts_of_the_energy_eV": {"straining_the_slab": 0.0, "straining_the_adsorbate": 0.0, "joining_the_two_in_those_shapes": -0.21}, "rVV10's_term_within_the_whole_eV": -0.12, "bader_charges_e": {"net_on_the_adsorbate's_atoms": -0.03}, "dipole_of_the_free_adsorbate_debye": 0.68, "work_function_clean_and_covered_eV": [4.27, 4.33], "vibrations": {"about": "Harmonic and unscaled. The slab is fixed. Modes against the surface are rough, and those under 100 cm⁻¹ aren't listed.", "free_per_cm": [1214, 1086, 669], "adsorbed_per_cm": [1190, 1063, 663, 159], "change_of_zero_point_energy_on_adsorption_eV": 0.02}, "other_relaxed_structures": [{"binding": "Its C is bonded to 2 C of the surface.", "closest_bonds": ["adsorbate C (which had bonds to 2 F) to surface C (which had bonds to 3 C), 1.49 Å", "adsorbate C (which had bonds to 2 F) to surface C (which had bonds to 3 C), 1.49 Å"], "energy_from_the_same_zero_eV": 0.24}], "structure": {"about": "In Å, from the slab's nearest atom, with z along the outward normal.", "cell_ang": [[12.274, 0.0, 0.0], [-6.137, 10.629, 0.0], [0.0, 0.0, 17.0]], "adsorbate": ["C -0.01 -0.09 2.97", "F -1.05 0.70 3.06", "F 1.02 0.71 3.06"], "nearest_atoms_of_the_slab": ["C 0.00 0.00 0.00", "C -1.23 -0.71 0.00", "C 1.23 -0.71 0.00", "C 0.00 1.42 0.00", "C -1.23 2.13 0.01", "C 1.23 2.13 0.01", "C -2.45 0.00 0.01", "C -2.45 1.42 0.01", "C 2.46 1.42 0.01", "C 2.46 0.00 0.01", "C -1.23 -2.13 0.01", "C 1.23 -2.13 0.01"]}}, "orbital_levels_from_the_vacuum_eV": {"about": "An empty level within 1.2 eV of the vacuum is left out.", "r²SCAN+rVV10": {"free_adsorbate": {"highest_filled": -7.59, "lowest_empty": -3.33}}}, "runs_below": "They are those on the slab with its adsorbate, and any that ran out of memory. The references' had like inputs, and are left out with their warnings. The first steps were stopped after six on purpose, which the DFT code can call a failure.", "run_times": ["relaxations with a learned potential, and not DFT (53 atoms): 17 s on one shared H100.", "search for poses with the learned potential PET-MAD-S 1.6.0 and D3 (53 atoms): 559 s on 16 vCPUs (AMD EPYC).", "r²SCAN+rVV10 first steps from several poses in the DFT code, 3 runs (53 atoms): 169 to 278 s each on 8 vCPUs (AMD EPYC).", "r²SCAN+rVV10 relaxation, 5 runs (53 atoms): 44 to 272 s each on 8 vCPUs (AMD EPYC).", "r²SCAN+rVV10 forces at displaced structures, for vibrations, in the DFT code (53 atoms): 551 s on 8 vCPUs (AMD EPYC).", "r²SCAN+rVV10 single point, 2 runs (53 atoms): 48 to 91 s each on 8 vCPUs (AMD EPYC).", "rev-vdW-DF2 and RPBE single points (53 atoms): 51 s on 8 vCPUs (AMD EPYC)."]}